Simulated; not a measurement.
{"formula": "Ca2ZnAsP", "space_group": "Cmc2_1", "property": "pair of antisites", "of": {"defect": "Ca and Zn on each other's sites", "charge": 0}, "method": {"name": "r²SCAN supercell, relaxed in a fixed cell", "program": "dft", "known_error": "It wasn't checked against measurement; in our tests larger cells changed it by up to 0.52 eV, and may change it by more where the two atoms aren't neighbours or leave their sites."}, "notes": ["Two nearby atoms of unlike elements, from among As, Ca and Zn, were exchanged in a supercell of 60 atoms that repeats every 12.2 Å, and all atoms were relaxed in the fixed cell.", "Only the neutral defect was calculated, though in a crystal with a gap a charged one may cost less.", "An element's sites are numbered in the order in which the structure lists them.", "The remaining notes are on the crystal's structure and ground state.", "The gap in r²SCAN is typically 20 to 30% too narrow, by our tests."], "values": {"energy_to_exchange_two_nearby_atoms_eV": 2.5}, "structure": {"cell": {"a": 4.108, "b": 15.558, "c": 7.16}, "sites": [["Ca", "4a", 0, 0.0335, 0], ["Ca", "4a", 0, 0.2079, 0.3452], ["Zn", "4a", 0, 0.4044, 0.1561], ["As", "4a", 0, 0.4347, 0.7932], ["P", "4a", 0, 0.169, 0.7381]], "relaxed_in": "r²SCAN", "starting_structure": "a calculated one from the Open Quantum Materials Database"}, "ground_state": {"method": "r²SCAN", "program": "dft", "energy_above_hull_meV_per_atom": 0, "magnetic_order": "none"}, "notes_on_the_results": {"notes": ["The cheapest pair that stays exchanged is Ca1–Zn (3.08 Å), whose exchange takes 2.50 eV.", "The mean distance to the atoms that were nearest to each site goes from 2.98 to 3.13 Å with Zn on Ca1's site (1 Zn, 1 Ca, 4 As and 1 P, which end at 2.35 to 3.95 Å) and from 2.54 to 2.75 Å with Ca on Zn's site (2 As and 2 P). Those atoms are each site's nearest before the swap, and needn't be so afterwards. The distances that shorten by 0.4 Å or more, to under 3.6 Å, are 1 P–Zn from 2.82 to 2.35 Å, 2 As–Zn from 2.97 to 2.52 Å, 1 Ca–Zn from 4.11 to 3.32 Å and 1 Zn–Zn from 3.35 to 2.77 Å. One Zn atom moves by 1.0 Å.", "The crystal's gap in r²SCAN is 1.20 eV, and the swap leaves no level deep in it, and no free electrons or holes.", "A learned potential (PET-OMat) gave DFT its first guesses. It also pushed the atoms around this pair to look for other minima, and the lowest that it reached in that way led DFT to a higher form. Also relaxed: Ca1–Zn (3.35 Å), 0.05 eV higher; Ca1–Zn (3.08 Å) from a pushed guess, 0.11 eV higher; Ca2–Zn (3.34 Å), 0.40 eV higher; Ca2–Zn (3.50 Å) from its first guess, 0.47 eV higher; Ca2–Zn (3.50 Å) from a pushed guess, 0.60 eV higher; As–Ca2 (5.30 Å), 4.98 eV higher; As–Ca1 (5.48 Å), 5.26 eV higher. As–Ca1 (2.98 Å), As–Ca2 (3.05 Å), As–Ca1 (2.96 Å) and As–Ca2 (4.77 Å) don't count, since on relaxing one of the two atoms goes back to its own site. Further pairs were relaxed only with that potential, which puts As–Zn (2.64 Å), As–Zn (2.69 Å) and As–Ca1 (6.23 Å) higher, though it can misrank them."]}, "run_times": {"this_property": ["The learned potential PET-OMat, relaxations of a supercell with an antisite pair, 2 runs (60 atoms): 56 s (4 defect positions) and 80 s (9 defect positions) on 16 vCPUs (AMD EPYC).", "r²SCAN relaxation in a fixed cell, 14 runs (60 atoms, 4 k-points): from 21 s (8 steps) to 2.2 min (20 steps) on 16 vCPUs, summing to 13 min.", "r²SCAN single point, 28 runs (60 atoms): from 26 s (4 k-points, spin-polarised) to 2.0 min (16 k-points) on 16 vCPUs (Intel Xeon), summing to 22 min.", "r²SCAN single point, 2 runs (10 atoms): 14 s (24 k-points) and 25 s (96 k-points) on 4 vCPUs (Intel Xeon).", "Together these used 10 vCPU-hours.", "Its runs, timed or not, include those on the perfect crystal."]}}